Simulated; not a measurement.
{"formula": "CaWO4", "space_group": "I4_1/a", "property": "point defect", "of": {"defect": "Ca on W's site"}, "method": {"name": "r²SCAN supercell at one k-point, searched from several starting structures in PBEsol, relaxed in VASP, given its energies by single points in our DFT code, corrected for its size, and set against HSE06's band edges", "program": "VASP 6.6.1 for the supercells' structures, with our DFT code for their energies, our DFT code for the band edges and the permittivity, and pydefect 0.10.1 for the correction", "known_error": "This sort of defect wasn't checked systematically, but donors' levels deeper than 0.1 eV were 0.4 eV from measured ones on average, and anion vacancies' 0.6 eV; formation energies were 0.5 eV off for Schottky and Frenkel pairs, nearly all in halides, and a like calculation of neutral oxygen vacancies was 0.8 eV off. All those tests but the oxygen vacancies' had VASP's energies for the supercells, and not our DFT code's. The cells weren't relaxed again in our DFT code, which would usually change the energies only slightly."}, "notes": ["Charges from +4 to −4 were calculated, in a supercell of 60 atoms whose images lie 10.0 Å apart. There, at one mean-value k-point, away from Γ, VASP relaxed 31 defect structures with PBEsol, and then, with r²SCAN, the best at each charge that the defect held. A relaxation stops, often at its first step in the second functional, once it is predicted to gain under 4 meV more in the first or 8 meV in the second, and that gain is counted. One that runs out of steps may have up to 50 meV left. The size correction (after Kumagai and Oba) uses a static permittivity of 9.3 to 10.9 by axis.", "The remaining notes are on the crystal's structure and ground state.", "In a wide-gap oxide of Ti, V, Nb, Ta, Mo or W, the gap in r²SCAN is typically 0 to 15% below the measured edge of absorption, by our tests."], "structure": {"origin_choice": 2, "cell": {"a": 5.243, "c": 11.342}, "sites": [["Ca", "4a", 0, 0.25, 0.125], ["W", "4b", 0, 0.25, 0.625], ["O", "16f", 0.1533, 0.0086, 0.711]], "relaxed_in": "r²SCAN", "starting_structure": "a measured one from the Crystallography Open Database"}, "values": {"host_band_gap_eV": 5.69, "stable_charges": [4, 2, 1, 0, -1, -2, -4], "further_charges_may_be_stable": true, "transition_levels": [{"charges": "+4/+2", "above_valence_band_eV": 0.91, "below_conduction_band_eV": 4.78}, {"charges": "+2/+1", "above_valence_band_eV": 1.1, "below_conduction_band_eV": 4.58}, {"charges": "+1/0", "above_valence_band_eV": 1.71, "below_conduction_band_eV": 3.97}, {"charges": "0/-1", "above_valence_band_eV": 2.05, "below_conduction_band_eV": 3.64}, {"charges": "-1/-2", "above_valence_band_eV": 2.56, "below_conduction_band_eV": 3.12}, {"charges": "-2/-4", "above_valence_band_eV": 2.73, "below_conduction_band_eV": 2.95}], "formation_energy_with_fermi_level_at_valence_band_top_eV": {"+4": null, "+3": null, "+2": 2.35, "+1": 3.46, "0": 5.17, "-1": 7.22, "-2": 9.78, "-3": 12.57, "-4": null}, "formation_energy_with_fermi_level_in_mid_gap_eV": null, "growth_for_these_energies": {"favours_the_defect": "most", "chemical_potentials_from_elements_at_0_K_eV": {"Ca": -5.57, "W": -7.29}, "in_equilibrium_with": ["O₂ gas at 1000 K and 1 bar", "solid Ca₃WO₆ from the Materials Project"]}, "opposite_growth": {"chemical_potentials_from_elements_at_0_K_eV": {"Ca": -4.64, "W": 0.0}, "in_equilibrium_with": ["solid WO₂ from the Materials Project"], "adds_to_formation_energy_eV": 6.36}, "unpaired_electrons": {"+4": 0, "+2": 2, "+1": 1, "0": 0, "-1": 1, "-2": 0, "-4": 0}}, "ground_state": {"method": "r²SCAN", "program": "our DFT code", "energy_above_hull_meV_per_atom": 0, "magnetic_order": "none"}, "notes_on_the_results": {"notes": ["Aligned by the mean electrostatic potential, HSE06's valence-band top lies 0.70 eV below r²SCAN's, and its conduction-band bottom 0.45 eV above r²SCAN's, whose gap is 4.53 eV with the supercell's settings. These values leave out spin–orbit coupling, which narrows the ground state's gap by 0.04 eV. Unless it is said below, a deep level stays put while those edges move, so its depth changes by that edge's shift.", "The formation energies and levels are from single points in our DFT code with r²SCAN, at the same k-point, on the structures that VASP relaxed: the perfect cell's and the defect's at charges of +4, +3, +2, +1, 0, −1, −2, −3 and −4. The elements' energies are our DFT code's too, as the chemical potentials are. The structures, the spins, the orbitals that decide which states count and the relaxation that follows a capture are VASP's. So are r²SCAN's own gap and band edges above.", "The level (+4/+2) takes more than one electron at once, but a charge between may be stable, so a negative U isn't shown. The level (−2/−4) takes more than one electron at once, but there the charge −3 lies 0.06 eV higher, so near that a negative U isn't shown.", "At a charge of −4, it has 8 O at 2.25 to 2.70 Å, where W had 8 O at 1.79 to 2.89 Å. At a charge of −2, it has 6 O at 2.19 to 2.49 Å, where W had 4 O at 1.79 Å, and lies 0.3 Å off the site, and one O atom has moved 1.5 Å off its site. At a charge of −1, with one unpaired electron and 85% of the atoms' spin on two O, it has 6 O at 2.16 to 2.46 Å, where W had 4 O at 1.79 Å, and lies 0.5 Å off the site, and one O atom has moved 1.7 Å off its site. At a charge of 0, it has 6 O at 2.16 to 2.47 Å, where W had 4 O at 1.79 Å, and lies 0.5 Å off the site, and one O atom has moved 1.8 Å off its site. At a charge of +1, with one unpaired electron and 87% of the atoms' spin on two O, it has 7 O at 2.21 to 2.60 Å, where W had 4 O at 1.79 Å, and lies 0.5 Å off the site, and one O atom has moved 1.8 Å off its site.", "At a charge of −2 the defect can capture an electron from the conduction-band bottom, which frees 2.89 eV. Its luminescence isn't settled, since with the atoms held the charge of −3 didn't stay on the defect, so these numbers are only for information. The atoms then move, by 11.0 amu^½ Å in mass-weighted distance, and give 3.12 eV to phonons, which is more than that, so it gives off no light. Of that relaxation, 0.14 eV is the correction for the cell's size, mostly for the ions' polarisation beyond it. The motion and its forces are only those within the cell. By the forces that set off that motion, the phonons' mean energy is 16 meV, and so the Huang–Rhys factor is 196. The two states' parabolas cross 0.00 eV up, which is the classical barrier to capture without light. Any error in HSE06's gap passes into these energies. This capture is at the level (−2/−3), 2.79 eV above the valence-band top and 2.89 eV below the conduction-band bottom. That isn't among the levels above, since the state at a charge of −3 misses being stable by 0.06 eV where it comes nearest. In that state, with one unpaired electron and 87% of the atoms' spin on two O, it has 7 O at 2.23 to 2.72 Å, where W had 5 O at 1.79 to 2.89 Å.", "O₂ is taken as no richer than at 1000 K and 1 bar, and all else is at 0 K. With the Fermi level near enough to the conduction-band bottom its energy is below zero, so it would form until it had pushed the Fermi level back.", "The size correction reaches 2.4 eV, so the energy at a charge of +4 and −4 is less sure. Its structure at a charge of +4 and +2 isn't described here, and may differ by bonds that are broken or made. This Ca has no valence electron left to give once the defect's charge is −4, so at −2 and 0 the further holes are on the host's atoms, some of which may have formed a new bond. Only the nearest neighbours are listed, so longer bonds may be left out. In such a compound of W, HSE06's gap may be too wide as well as too narrow, and the levels' depths err with it. The edges' error also passes into the formation energies of charged states, and of those with a shallow or localised carrier.", "At one or more charges, the potentials at the distant atoms, on which the correction for the supercell's size is aligned, disagree among themselves. So that correction is unusually uncertain there, and the values that it's likeliest to spoil aren't given.", "The remaining notes are on the crystal's structure and ground state.", "An estimate puts this formula's other structure higher. It rests on a stored DFT result in our DFT code's r²SCAN+rVV10, shifted by a fit to the scale of our DFT code's r²SCAN. Only the shift depends on a structure that a learned potential relaxed."]}, "run_times": {"this_property": ["Our DFT code, r²SCAN single point, 11 runs: from 6 s (12 atoms, 75 k-points) to 97 s (60 atoms, 1 k-point, spin-polarised, charged cell) on 4 vCPUs, summing to 8.2 min.", "Our DFT code, HSE06 single point with band energies (12 atoms, 32 k-points, bands at 1 k-point): 16 s on 16 vCPUs (AMD EPYC).", "Our DFT code, r²SCAN single point with band energies (12 atoms, 128 k-points, bands at 4 k-points): 9 s on 4 vCPUs (AMD EPYC).", "Our DFT code, r²SCAN DFPT Γ-point phonons, permittivity and Born charges with their ground state (12 atoms, 75 k-points, further k-points of its own for the field's response): 15 s on 16 vCPUs (AMD EPYC).", "pydefect, finite-size charge corrections, 36 runs: 2 to 3 s each on 4 vCPUs, summing to 78 s.", "Its runs, timed or not, include those on the perfect crystal, and any on an element, but not those behind its hull of competing phases."]}}